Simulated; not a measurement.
{"formula": "Ti4GaN2", "space_group": "Cmcm", "property": "electric field gradients and quadrupole couplings", "method": {"name": "r²SCAN", "program": "dft", "known_error": "In our tests on 74 crystals, 83 quadrupole couplings of various elements lay typically 10% from the measured ones, and within 25% four times in five, though small ones can be far off."}, "notes": ["The gradients are for atoms at rest. Vzz is the tensor's principal value of largest size. A coupling is the size of eQVzz/h, for the isotope's tabulated quadrupole moment Q (Stone, IAEA, INDC(NDS)-0833, 2021). A site's number counts its element's sites in the structure's order."], "caution": "Some of these results are doubtful; see the notes after them.", "values": {"sites": {"Ti1": {"Vzz_1e21_V_per_m2": 3.1, "asymmetry": 0.17, "isotope": "49Ti", "quadrupole_coupling_size_MHz": 18.5, "highest_NQR_line_MHz": 3.95}, "Ti2": {"Vzz_1e21_V_per_m2": 4.33, "asymmetry": 0.09, "isotope": "49Ti", "quadrupole_coupling_size_MHz": 25.8, "highest_NQR_line_MHz": 5.53}, "Ti3": {"Vzz_1e21_V_per_m2": -2.53, "asymmetry": 0.87, "isotope": "49Ti", "quadrupole_coupling_size_MHz": 15.1, "highest_NQR_line_MHz": 2.97}, "Ga": {"Vzz_1e21_V_per_m2": 4.68, "asymmetry": 0.02, "Vzz_axis": "along a", "isotope": "69Ga", "quadrupole_coupling_size_MHz": 19.4, "highest_NQR_line_MHz": 9.69}, "N": {"Vzz_1e21_V_per_m2": -0.84, "asymmetry": 0.56, "isotope": "14N", "quadrupole_coupling_size_MHz": 0.416, "highest_NQR_line_MHz": 0.37}}}, "structure": {"cell": {"a": 3.114, "b": 10.336, "c": 10.742}, "sites": [["Ti", "4a", 0, 0, 0], ["Ti", "4c", 0, 0.4131, 0.25], ["Ti", "8f", 0, 0.2585, 0.6031], ["Ga", "4c", 0, 0.109, 0.25], ["N", "8f", 0, 0.366, 0.0604]], "relaxed_in": "r²SCAN", "starting_structure": "a calculated one from the Alexandria database"}, "ground_state": {"method": "r²SCAN", "program": "dft", "energy_above_hull_meV_per_atom": 31, "magnetic_order": "none"}, "notes_on_the_results": {"notes": ["By Löwdin's projections, Ga's p orbital along the axis of Vzz holds 0.82 electrons, and the two across it 0.99 each on average. These counts move charge from anions to cations, so they compare only between sites with like neighbours, and to about 0.03 electron. In our tests an imbalance of under 0.2 electron followed the gradient poorly.", "At Ti1, Ti2, Ti3 and N, a coarser mesh of k-points may change the gradient by up to a quarter, or by 0.04 × 10²¹ V/m² where it is small.", "Where the asymmetry is near 1, Vzz's sign and axis say little."]}, "run_times": {"this_property": ["r²SCAN single point with electric field gradients, 2 runs (14 atoms): 8 s (576 k-points) and 15 s (1,200 k-points) on 16 vCPUs (AMD EPYC).", "r²SCAN single point (14 atoms, 576 k-points): 12 s on 16 vCPUs (AMD EPYC).", "Together these used 9.3 vCPU-minutes."]}}